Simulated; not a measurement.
{"series": "A metal's adatom takes a ligand from the terrace and desorbs (the metal and its face: Ru on Ru(10-10); the element that it takes: Cl; the atoms of that element that it already has: 0; the atoms of that element on the cell's terrace: 4)", "what_changes": "its other ligands, which are O atoms", "about": "These values are gathered from the members' own records, and the series may have further members that aren't given here. A pair of members is compared in the methods that have both. The methods disagree on it if two put it in opposite orders, each by more than any stated margin, and it's otherwise too close to tell if one is within that margin. Signs are counted likewise. A percentage is null where the mean size is within the margin. Agreement between methods doesn't show that they're right.", "quantities": [{"quantity": "the barrier to the ligand's uptake, from the lowest earlier minimum, in eV", "methods_and_checks": [{"for": ["1"], "about": "Plane-wave PAW DFT on slabs in the DFT code, with no zero-point terms. A learned potential proposed the structures, r²SCAN+rVV10 converged them, and any other method is a single point on those. This sort of step hasn't been checked against measurements. In a related check of 14 measured bonds of H, O, Cl and I atoms to metals, r²SCAN+rVV10 overbound by a mean 12% (28% in the four with a halogen), where RPBE erred by 5%. The methods' agreement is therefore also counted without them. Each member's path starts from just one arrangement. So a difference of several tenths of an eV, or as much as a barrier itself, may only reflect the side from which the ligand comes, or a missed path."}, {"for": ["2", "3"], "about": "Plane-wave PAW DFT on slabs in the DFT code, with no zero-point terms. A learned potential proposed the structures, r²SCAN+rVV10 converged them, and any other method is a single point on those. This sort of step hasn't been checked against measurements. In a related check of 14 measured bonds of H, O, Cl and I atoms to metals, r²SCAN+rVV10 overbound by a mean 12% (28% in the four with a halogen), where RPBE erred by 5%. RPBE has no dispersion term, so can put a state that dispersion binds, as it does a large adsorbed molecule, far too high. The methods' agreement is therefore also counted without it. Each member's path starts from just one arrangement. So a difference of several tenths of an eV, or as much as a barrier itself, may only reflect the side from which the ligand comes, or a missed path."}], "members": [{"member": "1", "note": "Its own record lists a doubt. The barrier's saddle is that of the approach across the terrace, with the new bond's atoms still 4.6 Å apart. The new bond forms over another saddle than the barrier's, which r²SCAN+rVV10 puts at +0.13 eV from the surface before the step.", "r²SCAN+rVV10": 0.16, "rev-vdW-DF2": 0.18, "RPBE": 0.15}, {"member": "2", "note": "Its own record lists a doubt.", "r²SCAN+rVV10": 0.32, "rev-vdW-DF2": 0.27, "RPBE": 0.07}, {"member": "3", "note": "Its own record lists a doubt.", "r²SCAN+rVV10": 0.18, "rev-vdW-DF2": 0.18, "RPBE": 0.11}], "agreement": {"margin": 0.03, "rev-vdW-DF2 against r²SCAN+rVV10": {"on_each_member's_sign": {"agree": 3, "disagree": 0}, "on_each_pair's_order": {"agree": 2, "disagree": 0, "too_close_to_tell": 1}, "mean_difference": -0.01, "mean_absolute_difference_as_percent_of_the_mean_size": 10.6, "mean_absolute_difference_in_changes_between_members_as_percent_of_their_mean_size": 43.7}, "RPBE against r²SCAN+rVV10": {"on_each_member's_sign": {"agree": 3, "disagree": 0}, "on_each_pair's_order": {"agree": 0, "disagree": 2, "too_close_to_tell": 1}, "mean_difference": -0.11, "mean_absolute_difference_as_percent_of_the_mean_size": 50.0, "mean_absolute_difference_in_changes_between_members_as_percent_of_their_mean_size": 150.0}}}, {"quantity": "the reaction energy of the ligand's uptake, to the lowest adsorbed product found, in eV", "methods_and_checks": [{"for": ["1"], "about": "Plane-wave PAW DFT on slabs in the DFT code, with no zero-point terms. A learned potential proposed the structures, r²SCAN+rVV10 converged them, and any other method is a single point on those. This sort of step hasn't been checked against measurements. In a related check of 14 measured bonds of H, O, Cl and I atoms to metals, r²SCAN+rVV10 overbound by a mean 12% (28% in the four with a halogen), where RPBE erred by 5%. The methods' agreement is therefore also counted without them."}, {"for": ["2", "3"], "about": "Plane-wave PAW DFT on slabs in the DFT code, with no zero-point terms. A learned potential proposed the structures, r²SCAN+rVV10 converged them, and any other method is a single point on those. This sort of step hasn't been checked against measurements. In a related check of 14 measured bonds of H, O, Cl and I atoms to metals, r²SCAN+rVV10 overbound by a mean 12% (28% in the four with a halogen), where RPBE erred by 5%. RPBE has no dispersion term, so can put a state that dispersion binds, as it does a large adsorbed molecule, far too high. The methods' agreement is therefore also counted without it."}], "members": [{"member": "1", "note": "Its own record lists a doubt.", "r²SCAN+rVV10": -0.79, "rev-vdW-DF2": -0.77, "RPBE": -0.96}, {"member": "2", "note": "Its own record lists a doubt.", "r²SCAN+rVV10": 0.27, "rev-vdW-DF2": 0.21, "RPBE": -0.02}, {"member": "3", "note": "Its own record lists a doubt.", "r²SCAN+rVV10": -0.17, "rev-vdW-DF2": -0.14, "RPBE": -0.15}], "agreement": {"margin": 0.03, "all methods but RPBE": {"on_each_member's_sign": {"agree": 3, "disagree": 0}, "on_each_pair's_order": {"agree": 3, "disagree": 0}}, "all methods": {"on_each_member's_sign": {"agree": 2, "disagree": 0, "too_close_to_tell": 1}, "on_each_pair's_order": {"agree": 3, "disagree": 0}}, "rev-vdW-DF2 against r²SCAN+rVV10": {"on_each_member's_sign": {"agree": 3, "disagree": 0}, "on_each_pair's_order": {"agree": 3, "disagree": 0}, "mean_difference": -0.00333, "mean_absolute_difference_as_percent_of_the_mean_size": 8.9, "mean_absolute_difference_in_changes_between_members_as_percent_of_their_mean_size": 8.5}, "RPBE against r²SCAN+rVV10": {"on_each_member's_sign": {"agree": 2, "disagree": 0, "too_close_to_tell": 1}, "on_each_pair's_order": {"agree": 3, "disagree": 0}, "mean_difference": -0.147, "mean_absolute_difference_as_percent_of_the_mean_size": 39.0, "mean_absolute_difference_in_changes_between_members_as_percent_of_their_mean_size": 29.2}}}, {"quantity": "the desorption energy of the lowest adsorbed product found, in eV", "methods_and_checks": [{"for": ["1"], "about": "Plane-wave PAW DFT on slabs in the DFT code, with no zero-point terms. A learned potential proposed the structures, r²SCAN+rVV10 converged them, and any other method is a single point on those. This sort of step hasn't been checked against measurements. In a related check of 14 measured bonds of H, O, Cl and I atoms to metals, r²SCAN+rVV10 overbound by a mean 12% (28% in the four with a halogen), where RPBE erred by 5%. The methods' agreement is therefore also counted without them."}, {"for": ["2", "3"], "about": "Plane-wave PAW DFT on slabs in the DFT code, with no zero-point terms. A learned potential proposed the structures, r²SCAN+rVV10 converged them, and any other method is a single point on those. This sort of step hasn't been checked against measurements. In a related check of 14 measured bonds of H, O, Cl and I atoms to metals, r²SCAN+rVV10 overbound by a mean 12% (28% in the four with a halogen), where RPBE erred by 5%. RPBE has no dispersion term, so can put a state that dispersion binds, as it does a large adsorbed molecule, far too high. The methods' agreement is therefore also counted without it."}], "members": [{"member": "1", "note": "Its own record lists a doubt.", "r²SCAN+rVV10": 6.56, "rev-vdW-DF2": 6.5, "RPBE": 4.59}, {"member": "2", "note": "Its own record lists a doubt.", "r²SCAN+rVV10": 6.24, "rev-vdW-DF2": 5.75, "RPBE": 3.7}, {"member": "3", "note": "Its own record lists a doubt.", "r²SCAN+rVV10": 7.41, "rev-vdW-DF2": 6.71, "RPBE": 4.11}], "agreement": {"margin": 0.03, "all methods but RPBE": {"on_each_member's_sign": {"agree": 3, "disagree": 0}, "on_each_pair's_order": {"agree": 3, "disagree": 0}}, "all methods": {"on_each_member's_sign": {"agree": 3, "disagree": 0}, "on_each_pair's_order": {"agree": 2, "disagree": 1}}, "rev-vdW-DF2 against r²SCAN+rVV10": {"on_each_member's_sign": {"agree": 3, "disagree": 0}, "on_each_pair's_order": {"agree": 3, "disagree": 0}, "mean_difference": -0.417, "mean_absolute_difference_as_percent_of_the_mean_size": 6.2, "mean_absolute_difference_in_changes_between_members_as_percent_of_their_mean_size": 54.7}, "RPBE against r²SCAN+rVV10": {"on_each_member's_sign": {"agree": 3, "disagree": 0}, "on_each_pair's_order": {"agree": 2, "disagree": 1}, "mean_difference": -2.6, "mean_absolute_difference_as_percent_of_the_mean_size": 38.6, "mean_absolute_difference_in_changes_between_members_as_percent_of_their_mean_size": 113.7}}}, {"quantity": "the reaction energy, to the product in the gas, in eV", "methods_and_checks": [{"for": ["1"], "about": "Plane-wave PAW DFT on slabs in the DFT code, with no zero-point terms. A learned potential proposed the structures, r²SCAN+rVV10 converged them, and any other method is a single point on those. This sort of step hasn't been checked against measurements. In a related check of 14 measured bonds of H, O, Cl and I atoms to metals, r²SCAN+rVV10 overbound by a mean 12% (28% in the four with a halogen), where RPBE erred by 5%. The methods' agreement is therefore also counted without them."}, {"for": ["2", "3"], "about": "Plane-wave PAW DFT on slabs in the DFT code, with no zero-point terms. A learned potential proposed the structures, r²SCAN+rVV10 converged them, and any other method is a single point on those. This sort of step hasn't been checked against measurements. In a related check of 14 measured bonds of H, O, Cl and I atoms to metals, r²SCAN+rVV10 overbound by a mean 12% (28% in the four with a halogen), where RPBE erred by 5%. RPBE has no dispersion term, so can put a state that dispersion binds, as it does a large adsorbed molecule, far too high. The methods' agreement is therefore also counted without it."}], "members": [{"member": "1", "note": "Its own record lists a doubt.", "r²SCAN+rVV10": 5.76, "rev-vdW-DF2": 5.73, "RPBE": 3.63}, {"member": "2", "note": "Its own record lists a doubt.", "r²SCAN+rVV10": 6.51, "rev-vdW-DF2": 5.96, "RPBE": 3.68}, {"member": "3", "note": "Its own record lists a doubt.", "r²SCAN+rVV10": 7.25, "rev-vdW-DF2": 6.57, "RPBE": 3.96}], "agreement": {"margin": 0.03, "all methods but RPBE": {"on_each_member's_sign": {"agree": 3, "disagree": 0}, "on_each_pair's_order": {"agree": 3, "disagree": 0}}, "all methods": {"on_each_member's_sign": {"agree": 3, "disagree": 0}, "on_each_pair's_order": {"agree": 3, "disagree": 0}}, "rev-vdW-DF2 against r²SCAN+rVV10": {"on_each_member's_sign": {"agree": 3, "disagree": 0}, "on_each_pair's_order": {"agree": 3, "disagree": 0}, "mean_difference": -0.42, "mean_absolute_difference_as_percent_of_the_mean_size": 6.5, "mean_absolute_difference_in_changes_between_members_as_percent_of_their_mean_size": 43.6}, "RPBE against r²SCAN+rVV10": {"on_each_member's_sign": {"agree": 3, "disagree": 0}, "on_each_pair's_order": {"agree": 3, "disagree": 0}, "mean_difference": -2.75, "mean_absolute_difference_as_percent_of_the_mean_size": 42.3, "mean_absolute_difference_in_changes_between_members_as_percent_of_their_mean_size": 77.9}}}]}